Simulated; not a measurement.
{"material": "amorphous SiO₂/largely crystalline HfO₂ with an oxide layer of 75% Pb and 25% Ta", "family": "dipole layers between amorphous silica and largely crystalline hafnia", "design": {"dopant": "Pb", "codopant": "Ta", "share": 25}, "added_cations_1e14_per_cm2": {"Pb": 5.44, "Ta": 1.81}, "method": "Learned potentials made this structure. NEP89 quenched the two films, and PET-MAD relaxed them, and then, with every mass set to 25 u, melted the middle of the stack at 5000 K, held it at 3200 K for 4.5 ps, cooled it to 1400 K in 9 ps and then to 100 K, and relaxed it. r²SCAN at 500 eV (PAW, Γ point, dipole correction) then relaxed it for up to 12 steps, towards 0.12 eV/Å. Atoms tagged 0 stayed where the potentials put them, and those tagged 2 moved as one body. The undoped stacks' and crystalline oxides' values were calculated beforehand in the DFT code, with the same PAW files. A threshold shift is the vacuum step of a blank, which is the same stack with a layer of HfO₂, less this stack's.", "check_against_measurements": "This method missed its check: for six elements, differences between mean shifts were 0.32 V off, where 0.25 was allowed and predicting no change gives 0.44. That supports a large change's direction, and not its size. The other quantities are unchecked. No measured shift was compared for Pb.", "limits": "There is no silicon channel, gate metal or fixed charge, and the layer was put at the interface by hand. The potentials have no explicit long-range electrostatics. PET-MAD's energies favour large dipoles more than r²SCAN's do, so it probably exaggerates differences between layers. The slab's free faces can set its gap. The melt's height is fixed by an assumed volume for each oxide, which the added thickness mostly repeats.", "note": "This is one small glass. Its step scatters from glass to glass by 0.6 to 1.2 V, depending on the layer, so only the mean of many is a prediction. A state's shares are as the DFT code divides it among the atoms, and another division would give other shares.", "zero_of_the_shifts": "The blank only adds HfO₂ to HfO₂, which should shift nothing, yet its vacuum step lies 0.26 ± 0.05 V from that of the stack with no layer, for an unknown cause. So the zero of these shifts is unsure by about that much, and those from the blank were mostly more negative than the measured ones.", "threshold_shift_of_all_cells_V": {"mean": -0.718, "standard_error": 0.073, "cells": 128, "mean_from_the_stack_with_no_layer": -0.453}, "r2SCAN": {"vacuum_step_hafnia_less_silica_eV": -0.006, "slab_gap_eV": 2.291, "highest_filled_state_shares": {"O": 0.71, "Si": 0.0, "Hf": 0.04, "Pb": 0.25, "Ta": 0.0}, "lowest_empty_state_shares": {"O": 0.34, "Si": 0.04, "Hf": 0.0, "Pb": 0.62, "Ta": 0.0}, "threshold_shift_V": -1.494, "largest_force_left_eV_per_angstrom": 0.089, "dopants": {"Pb": {"effective_coordination_number": 3.25, "oxygen_bond_angstrom": 2.31, "share_of_its_oxygens_on_Si": 0.31, "share_of_its_oxygens_on_Hf": 0.69}, "Ta": {"effective_coordination_number": 4.24, "oxygen_bond_angstrom": 1.884, "share_of_its_oxygens_on_Si": 0.38, "share_of_its_oxygens_on_Hf": 0.38}}, "Si_O_Si_bridges": 43, "oxygens_on_one_Si": 10, "O_O_bonds": 0}, "structure_from_the_learned_potentials": {"cell_angstrom": [10.5, 10.5, 30.0], "elements": "O Si O O O O Si O O O Si O O O Si O O Si O Si O Si O O O Si O Si Si O Si Si O O O O Si O O O O O Si O O O O O Si Si Si Si O O O O O O O O Si O O Si Si Si O O Si O Si O O Hf O Hf Hf Hf Hf O Hf O Hf Hf O O Hf O Hf O Hf O Hf O O Hf O O O Hf O Hf O O O O O O O O O O Hf O O O O O O O O O O O Hf Hf Hf O Hf O O Hf O O O O Hf O Hf O Hf O O O O Pb O O Pb Ta O Ta Pb Pb O O O O O O Pb Pb O", "tags": "0101000010011010010001010111010000100011110111101101010110111110100100111122112212211212121122221111122122211221212221111222122111121211122221211111111111111111111", "positions_angstrom": [[2.121, 7.28, 5.393], [6.048, 8.368, 10.136], [10.264, 1.556, 8.128], [4.451, 5.669, 17.126], [2.691, 8.242, 7.882], [8.355, 8.876, 6.947], [4.831, 10.38, 6.276], [0.05, 10.174, 6.167], [5.319, 1.882, 10.988], [6.27, 8.581, 8.515], [0.687, 0.964, 6.904], [5.422, 9.714, 10.842], [1.509, 2.792, 10.073], [10.127, 7.461, 5.764], [0.944, 6.709, 11.45], [0.096, 8.623, 8.18], [5.405, 4.219, 6.542], [4.742, 5.576, 10.262], [1.073, 3.748, 7.732], [0.381, 2.865, 8.887], [3.674, 9.359, 5.698], [8.763, 4.004, 10.862], [3.021, 3.514, 5.87], [8.648, 1.037, 13.234], [0.8, 4.905, 5.409], [5.004, 5.276, 15.683], [0.827, 7.019, 15.068], [6.186, 3.146, 11.442], [0.868, 6.426, 5.976], [5.496, 4.603, 11.316], [1.425, 3.586, 6.157], [3.498, 0.993, 8.499], [4.831, 1.484, 5.802], [4.603, 10.494, 7.869], [6.734, 2.95, 12.961], [6.742, 6.724, 6.785], [9.913, 8.779, 6.717], [4.023, 2.496, 8.101], [3.305, 0.611, 10.036], [2.727, 3.137, 12.292], [9.237, 3.424, 12.325], [8.358, 5.558, 10.994], [6.857, 8.356, 7.029], [3.224, 4.97, 10.326], [7.722, 7.045, 13.167], [9.716, 3.712, 9.605], [8.209, 5.326, 17.07], [1.055, 6.288, 7.595], [2.134, 3.979, 11.042], [8.375, 7.014, 11.709], [1.317, 7.613, 8.485], [8.288, 2.606, 13.432], [0.813, 2.128, 5.754], [9.984, 7.364, 11.797], [2.126, 0.716, 7.647], [3.744, 0.605, 12.575], [8.603, 7.583, 15.578], [6.137, 9.443, 6.033], [7.453, 3.149, 10.445], [0.955, 5.068, 11.444], [4.493, 0.507, 11.141], [3.138, 1.973, 14.677], [2.072, 7.191, 12.507], [5.452, 5.758, 7.156], [7.245, 7.462, 14.68], [3.242, 7.932, 6.364], [4.287, 6.706, 6.549], [5.018, 7.159, 10.601], [4.372, 2.923, 6.558], [5.309, 5.519, 8.762], [2.622, 1.719, 13.167], [7.533, 8.053, 10.768], [0.672, 5.878, 17.298], [7.919, 5.803, 19.1], [2.594, 3.377, 22.586], [4.344, 4.792, 23.072], [4.246, 5.764, 19.165], [9.684, 3.209, 20.513], [4.344, 10.039, 23.086], [6.098, 5.904, 22.792], [6.087, 8.258, 20.497], [9.593, 3.374, 22.59], [0.844, 4.789, 23.072], [2.537, 8.364, 20.482], [6.584, 4.106, 18.655], [2.594, 0.652, 22.79], [7.54, 0.521, 19.239], [4.343, 8.665, 24.557], [0.854, 0.226, 18.531], [7.84, 3.416, 24.545], [4.23, 0.27, 18.821], [0.356, 1.278, 16.882], [9.595, 2.123, 24.174], [2.593, 8.626, 22.602], [4.341, 3.42, 24.543], [0.845, 10.037, 23.086], [6.095, 6.759, 18.995], [9.31, 7.328, 18.565], [0.846, 4.397, 20.996], [9.551, 8.542, 20.407], [7.776, 1.672, 17.499], [7.846, 4.789, 23.075], [0.844, 6.224, 24.603], [7.766, 9.799, 20.961], [4.345, 0.98, 24.602], [6.091, 3.379, 22.588], [6.092, 8.627, 22.602], [2.595, 4.384, 18.934], [7.836, 4.588, 20.926], [0.845, 0.979, 24.604], [0.847, 3.418, 24.543], [1.418, 7.318, 10.04], [2.594, 7.37, 24.181], [5.561, 1.612, 19.578], [7.85, 6.223, 24.606], [9.594, 0.646, 22.794], [6.096, 0.652, 22.792], [0.829, 9.747, 20.842], [9.665, 4.562, 19.087], [4.327, 7.234, 20.734], [6.099, 9.57, 18.899], [9.596, 5.902, 22.788], [9.592, 8.623, 22.601], [4.344, 6.225, 24.601], [6.259, 3.281, 20.466], [7.843, 10.037, 23.088], [6.095, 2.127, 24.173], [9.349, 10.102, 18.942], [1.006, 5.631, 19.259], [7.986, 2.036, 20.468], [7.924, 7.282, 20.655], [2.595, 2.128, 24.171], [4.256, 9.816, 20.842], [2.593, 5.904, 22.787], [2.557, 9.552, 18.834], [0.354, 8.972, 17.104], [7.425, 3.594, 16.76], [7.845, 0.978, 24.607], [9.596, 7.37, 24.181], [0.844, 8.665, 24.557], [6.096, 7.372, 24.183], [0.678, 7.226, 20.532], [7.84, 8.664, 24.559], [4.613, 4.468, 20.78], [4.739, 0.207, 16.884], [2.609, 2.656, 20.399], [6.197, 6.269, 15.142], [5.658, 3.773, 15.774], [10.143, 0.395, 11.792], [10.12, 7.327, 16.746], [1.142, 1.126, 13.098], [2.496, 6.982, 14.351], [1.925, 2.916, 16.623], [9.088, 0.418, 15.925], [3.355, 8.422, 14.941], [2.661, 1.462, 18.2], [2.63, 6.923, 18.991], [3.691, 5.503, 14.678], [0.397, 1.847, 19.753], [8.412, 2.952, 15.003], [5.245, 1.16, 14.983], [5.053, 8.432, 16.622], [6.451, 8.85, 14.86]]}, "structure_after_r2SCAN": {"cell_angstrom": [10.5, 10.5, 30.0], "elements": "O Si O O O O Si O O O Si O O O Si O O Si O Si O Si O O O Si O Si Si O Si Si O O O O Si O O O O O Si O O O O O Si Si Si Si O O O O O O O O Si O O Si Si Si O O Si O Si O O Hf O Hf Hf Hf Hf O Hf O Hf Hf O O Hf O Hf O Hf O Hf O O Hf O O O Hf O Hf O O O O O O O O O O Hf O O O O O O O O O O O Hf Hf Hf O Hf O O Hf O O O O Hf O Hf O Hf O O O O Pb O O Pb Ta O Ta Pb Pb O O O O O O Pb Pb O", "tags": "0101000010011010010001010111010000100011110111101101010110111110100100111122112212211212121122221111122122211221212221111222122111121211122221211111111111111111111", "positions_angstrom": [[2.121, 7.28, 5.393], [6.069, 8.367, 10.139], [10.264, 1.556, 8.128], [4.536, 5.57, 17.044], [2.691, 8.242, 7.882], [8.355, 8.876, 6.947], [4.831, 10.38, 6.276], [0.05, 10.174, 6.167], [5.326, 1.881, 10.896], [6.27, 8.581, 8.515], [0.687, 0.964, 6.904], [5.443, 9.716, 10.827], [1.502, 2.793, 10.077], [10.127, 7.461, 5.764], [0.975, 6.704, 11.447], [0.096, 8.623, 8.18], [5.405, 4.219, 6.542], [4.756, 5.573, 10.269], [1.073, 3.748, 7.732], [0.381, 2.865, 8.887], [3.674, 9.359, 5.698], [8.756, 4.024, 10.792], [3.021, 3.514, 5.87], [8.73, 1.016, 13.097], [0.8, 4.905, 5.409], [5.076, 5.194, 15.595], [0.821, 6.846, 14.932], [6.203, 3.128, 11.383], [0.868, 6.426, 5.976], [5.509, 4.588, 11.31], [1.425, 3.586, 6.157], [3.498, 0.993, 8.499], [4.831, 1.484, 5.802], [4.603, 10.494, 7.869], [6.784, 2.88, 12.874], [6.742, 6.724, 6.785], [9.913, 8.779, 6.717], [4.023, 2.496, 8.101], [3.301, 0.594, 10.028], [2.783, 3.145, 12.268], [9.256, 3.434, 12.232], [8.37, 5.582, 10.901], [6.857, 8.356, 7.029], [3.237, 4.97, 10.308], [7.736, 7.013, 13.096], [9.718, 3.746, 9.542], [8.352, 5.288, 16.956], [1.055, 6.288, 7.595], [2.152, 3.982, 11.04], [8.404, 7.015, 11.654], [1.317, 7.613, 8.485], [8.349, 2.571, 13.335], [0.813, 2.128, 5.754], [10.011, 7.358, 11.763], [2.126, 0.716, 7.647], [3.786, 0.616, 12.556], [8.633, 7.557, 15.486], [6.137, 9.443, 6.033], [7.446, 3.179, 10.358], [0.971, 5.064, 11.433], [4.511, 0.508, 11.12], [3.266, 1.997, 14.66], [2.134, 7.183, 12.458], [5.452, 5.758, 7.156], [7.269, 7.424, 14.612], [3.242, 7.932, 6.364], [4.287, 6.706, 6.549], [5.051, 7.151, 10.605], [4.372, 2.923, 6.558], [5.309, 5.519, 8.762], [2.701, 1.746, 13.179], [7.571, 8.074, 10.728], [0.782, 5.811, 17.199], [8.025, 5.749, 19.018], [2.708, 3.315, 22.481], [4.459, 4.729, 22.967], [4.356, 5.702, 19.082], [9.794, 3.158, 20.419], [4.458, 9.976, 22.98], [6.213, 5.841, 22.686], [6.196, 8.202, 20.393], [9.707, 3.311, 22.485], [0.958, 4.726, 22.967], [2.648, 8.301, 20.382], [6.717, 4.039, 18.552], [2.708, 0.589, 22.684], [7.656, 0.455, 19.124], [4.457, 8.602, 24.452], [0.971, 0.178, 18.464], [7.954, 3.354, 24.439], [4.341, 0.218, 18.736], [0.451, 1.223, 16.824], [9.709, 2.06, 24.069], [2.708, 8.563, 22.497], [4.455, 3.357, 24.438], [0.959, 9.975, 22.98], [6.202, 6.699, 18.895], [9.422, 7.26, 18.483], [0.96, 4.343, 20.883], [9.66, 8.484, 20.311], [7.898, 1.607, 17.378], [7.96, 4.727, 22.97], [0.958, 6.161, 24.498], [7.871, 9.739, 20.841], [4.459, 0.918, 24.497], [6.206, 3.317, 22.483], [6.206, 8.564, 22.497], [2.685, 4.316, 18.818], [7.952, 4.522, 20.82], [0.959, 0.917, 24.498], [0.961, 3.355, 24.437], [1.435, 7.311, 10.028], [2.709, 7.308, 24.076], [5.683, 1.549, 19.47], [7.964, 6.161, 24.5], [9.708, 0.584, 22.689], [6.21, 0.589, 22.686], [0.94, 9.693, 20.717], [9.768, 4.49, 18.977], [4.442, 7.17, 20.639], [6.21, 9.508, 18.779], [9.71, 5.839, 22.682], [9.707, 8.56, 22.495], [4.458, 6.162, 24.496], [6.384, 3.206, 20.37], [7.957, 9.974, 22.982], [6.209, 2.065, 24.067], [9.467, 10.038, 18.832], [1.101, 5.585, 19.162], [8.111, 1.974, 20.332], [8.034, 7.216, 20.56], [2.709, 2.065, 24.066], [4.376, 9.75, 20.724], [2.707, 5.841, 22.682], [2.667, 9.485, 18.725], [0.405, 8.865, 16.942], [7.549, 3.557, 16.675], [7.959, 0.916, 24.502], [9.71, 7.307, 24.076], [0.959, 8.602, 24.452], [6.21, 7.31, 24.078], [0.785, 7.175, 20.439], [7.954, 8.601, 24.453], [4.726, 4.39, 20.661], [4.84, 0.141, 16.791], [2.739, 2.612, 20.302], [6.256, 6.208, 15.074], [5.777, 3.709, 15.679], [10.301, 0.402, 11.754], [10.164, 7.217, 16.64], [1.204, 1.186, 13.127], [2.527, 6.872, 14.302], [1.996, 2.92, 16.602], [9.225, 0.342, 15.85], [3.326, 8.331, 14.91], [2.782, 1.408, 18.098], [2.738, 6.854, 18.904], [3.764, 5.403, 14.591], [0.52, 1.8, 19.664], [8.498, 2.93, 14.892], [5.368, 1.13, 14.935], [5.065, 8.377, 16.54], [6.441, 8.791, 14.768]]}, "run_times": ["melt and quench of 2 cells with the learned potential PET-MAD, 64 runs (163 atoms): 2,686 to 6,185 s each on 4 vCPUs (AMD EPYC).", "r²SCAN relaxation, 128 runs (163 atoms): 104 to 767 s each on 16 vCPUs (AMD EPYC, Intel Xeon).", "HSE06 single point, 4 runs (163 atoms): 394 to 766 s each on 16 vCPUs (AMD EPYC, Intel Xeon)."]}